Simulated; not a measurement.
{"material": "amorphous MgO on Si", "family": "amorphous oxides melted in DFT on cubic channels", "design": {"channel": "Si", "host": "Mg", "guest": null, "share": 0.1, "nitrogen": 0}, "what": "one periodic stack of amorphous MgO and Si(001), with two interfaces", "formula": "Mg73O89Si88", "method": "A stack is periodic, with two abrupt interfaces on Si(001), and has no native oxide, interlayer, hydrogen or fixed charge. The insulator has just enough extra anions to take the electrons of the faces' cut bonds. The insulator was first melted and quenched between the faces by the learned potential PET-MAD. It was melted again by Langevin dynamics in r²SCAN (420 eV, Γ point, steps of 3 fs, every mass set to 25 u), for 3.6 ps at 4500 K, and cooled over 8.1 ps. The channel was held as the potential had left it, and its outer three planes were freed below 1100 K. Then r²SCAN relaxed it for up to about eight steps at one k-point, with the channel's inner planes held, and lined up the two sides by the potentials at their atoms. The insulator's edges are medians over 6 cells of the glass alone, which PET-MAD quenched and r²SCAN relaxed. They are from PBE0 with 1/ε∞ of exact exchange, in one snapshot of PET-MAD's zero-point and 300 K vibrations. The channel's edges are HSE06's at r²SCAN's lattice, with the valence edge raised as spin–orbit coupling raises r²SCAN's. The code is our DFT code, but for the channel's lattice and spin–orbit shift and the glass's ε∞, which are VASP's.", "check_against_measurements": {"summary": "This method failed its check, on eight pairs whose measured values were already known, all by internal photoemission in one group. The insulator's conduction edge over the channel's valence edge was 0.46 eV off about its mean miss (root mean square), where 0.35 was asked. The same stacks gave about 0.6 without the DFT melt, and one value for every pair would give 0.22. The edge lay 0.4 eV too low on silicon, on average, with ZrO₂'s 0.9 eV too low, and 0.4 eV too high on Ge and GaAs. Barriers for holes weren't scored. The channel's gap, which the barrier for electrons subtracts, is unchecked, as are the density, the permittivity and the bonds.", "properties": {}}, "caveats": ["The channel's faces keep much of the shape that the potential gave them. In trials, about three quarters of silicon's bonds to the insulator outlasted the DFT melt, and a third of Ge's and GaAs's. A silica-rich glass may melt only in part, as half or more of a silica layer's bonds outlasted it too.", "A stack has a gap if r²SCAN gives it over 0.3 eV at its one k-point. The others are averaged in, and the mean is unsound if they are the majority.", "By our own rule, a cell is partly crystallised if its cations' strongest Bragg peak is over half a perfect crystal's. Glassy ones have 0.15 to 0.4 of it, and some lie between.", "The hybrid's gaps of these glasses can miss those of real films by about 2 eV either way. Silica's is 9.9 eV against a measured 8.9 (Afanas'ev and Stesmans, 2000)."], "against_photoemission": "In this design's mean, the insulator's conduction edge over the channel's valence edge is 1.45 eV below one group's measured value, and the barrier for holes is 1.01 eV above what follows from that group's gap of the insulator. Without the DFT melt, the insulator's conduction edge over the channel's valence edge is 0.82 eV below one group's measured value, and the barrier for holes is 0.38 eV above what follows from that group's gap of the insulator.", "this_stack": {"electron_barrier_ev": null, "hole_barrier_ev": null, "r2scan_gap_at_one_k_point_ev": 0.136}, "mean_of_all_stacks": {"electron_barrier_ev": null, "hole_barrier_ev": null, "percent_with_a_gap": 25.0}, "partly_crystallised": false, "strongest_bragg_peak_of_the_cations": 0.18, "mean_atom_of_the_channel_faces": {"bonds_to_insulator_anions": 2.125, "bonds_to_insulator_cations": 0.25, "bonds_along_the_face": 0.0, "share_with_under_four_bonds": 0.0}, "largest_force_left_ev_angstrom": 0.149, "without_the_dft_melt": {"electron_barrier_ev": 1.177, "hole_barrier_ev": 3.366}, "share_of_face_bonds_that_outlasted_the_dft_melt": 0.65, "share_of_insulator_bonds_that_outlasted_it": 0.1, "oxygen_oxygen_bonds": 0, "structure_from_learned_potential": {"lattice_angstrom": [[10.88, 0.0, 0.0], [0.0, 10.88, 0.0], [0.0, 0.0, 31.574]], "sites_fractional": [["Si", 0.01, 0.0346, 0.4313], ["Si", 0.2314, 0.2284, 0.4343], ["Si", 0.9779, 0.4722, 0.4226], ["Si", 0.2574, 0.7711, 0.4339], ["Si", 0.4823, 0.9651, 0.4395], ["Si", 0.7679, 0.2683, 0.4271], ["Si", 0.5369, 0.5246, 0.4315], ["Si", 0.7589, 0.7285, 0.4296], ["Si", 0.1327, 0.3681, 0.3872], ["Si", 0.38, 0.1177, 0.3939], ["Si", 0.122, 0.8832, 0.3903], ["Si", 0.376, 0.6271, 0.3929], ["Si", 0.6265, 0.3789, 0.3861], ["Si", 0.8767, 0.1307, 0.3843], ["Si", 0.6322, 0.8743, 0.3931], ["Si", 0.8792, 0.6202, 0.3818], ["Si", 0.0035, 0.2525, 0.3427], ["Si", 0.2519, 0.0024, 0.3464], ["Si", 0.0047, 0.7554, 0.3445], ["Si", 0.2552, 0.5021, 0.3466], ["Si", 0.4969, 0.2472, 0.347], ["Si", 0.7488, 0.9989, 0.3459], ["Si", 0.5024, 0.7512, 0.3473], ["Si", 0.7485, 0.499, 0.3416], ["Si", 0.125, 0.125, 0.3015], ["Si", 0.375, 0.375, 0.3015], ["Si", 0.125, 0.625, 0.3015], ["Si", 0.375, 0.875, 0.3015], ["Si", 0.625, 0.125, 0.3015], ["Si", 0.875, 0.375, 0.3015], ["Si", 0.625, 0.625, 0.3015], ["Si", 0.875, 0.875, 0.3015], ["Si", 0.0, 0.0, 0.2584], ["Si", 0.25, 0.25, 0.2584], ["Si", 0.0, 0.5, 0.2584], ["Si", 0.25, 0.75, 0.2584], ["Si", 0.5, 0.0, 0.2584], ["Si", 0.75, 0.25, 0.2584], ["Si", 0.5, 0.5, 0.2584], ["Si", 0.75, 0.75, 0.2584], ["Si", 0.125, 0.375, 0.2154], ["Si", 0.375, 0.125, 0.2154], ["Si", 0.125, 0.875, 0.2154], ["Si", 0.375, 0.625, 0.2154], ["Si", 0.625, 0.375, 0.2154], ["Si", 0.875, 0.125, 0.2154], ["Si", 0.625, 0.875, 0.2154], ["Si", 0.875, 0.625, 0.2154], ["Si", 0.0, 0.25, 0.1723], ["Si", 0.25, 0.0, 0.1723], ["Si", 0.0, 0.75, 0.1723], ["Si", 0.25, 0.5, 0.1723], ["Si", 0.5, 0.25, 0.1723], ["Si", 0.75, 0.0, 0.1723], ["Si", 0.5, 0.75, 0.1723], ["Si", 0.75, 0.5, 0.1723], ["Si", 0.125, 0.125, 0.1292], ["Si", 0.375, 0.375, 0.1292], ["Si", 0.125, 0.625, 0.1292], ["Si", 0.375, 0.875, 0.1292], ["Si", 0.625, 0.125, 0.1292], ["Si", 0.875, 0.375, 0.1292], ["Si", 0.625, 0.625, 0.1292], ["Si", 0.875, 0.875, 0.1292], ["Si", 0.9997, 0.0026, 0.0858], ["Si", 0.2492, 0.2504, 0.0852], ["Si", 0.9998, 0.5037, 0.0859], ["Si", 0.2497, 0.7475, 0.085], ["Si", 0.5014, 0.0036, 0.0846], ["Si", 0.7468, 0.2492, 0.0853], ["Si", 0.4976, 0.5048, 0.0854], ["Si", 0.7514, 0.7487, 0.0854], ["Si", 0.1238, 0.3789, 0.0431], ["Si", 0.3768, 0.132, 0.0403], ["Si", 0.1233, 0.875, 0.0431], ["Si", 0.3732, 0.6245, 0.0392], ["Si", 0.6224, 0.3798, 0.0431], ["Si", 0.8735, 0.1249, 0.0417], ["Si", 0.6328, 0.8785, 0.0423], ["Si", 0.8782, 0.6274, 0.041], ["Si", 0.9768, 0.2757, 0.0021], ["Si", 0.2667, 0.9828, 0.0017], ["Si", 0.9866, 0.7689, 0.9973], ["Si", 0.2604, 0.479, 0.9963], ["Si", 0.4808, 0.2813, 0.9975], ["Si", 0.7777, 0.9778, 0.9967], ["Si", 0.4885, 0.7739, 0.0011], ["Si", 0.7674, 0.4836, 0.0003], ["Mg", 0.5373, 0.0341, 0.7531], ["Mg", 0.0966, 0.591, 0.9095], ["Mg", 0.8592, 0.4983, 0.6712], ["Mg", 0.174, 0.4769, 0.569], ["Mg", 0.3525, 0.0984, 0.8636], ["O", 0.7777, 0.0057, 0.5477], ["O", 0.7184, 0.1152, 0.7541], ["O", 0.6338, 0.8754, 0.7983], ["O", 0.4616, 0.479, 0.8954], ["Mg", 0.3009, 0.9975, 0.6875], ["O", 0.0455, 0.8105, 0.5468], ["O", 0.2516, 0.2213, 0.8914], ["O", 0.9349, 0.0901, 0.6388], ["Mg", 0.4931, 0.4475, 0.6319], ["Mg", 0.4517, 0.6599, 0.9075], ["O", 0.0475, 0.7239, 0.953], ["O", 0.4952, 0.6222, 0.6173], ["O", 0.1523, 0.2992, 0.5727], ["Mg", 0.9715, 0.2333, 0.6741], ["Mg", 0.3004, 0.0266, 0.7835], ["O", 0.8718, 0.3787, 0.9853], ["O", 0.5228, 0.0276, 0.5818], ["Mg", 0.1028, 0.4266, 0.6504], ["O", 0.9452, 0.5024, 0.8928], ["O", 0.9972, 0.2175, 0.8637], ["Mg", 0.7458, 0.0234, 0.7017], ["O", 0.0232, 0.9773, 0.8977], ["Mg", 0.3839, 0.3939, 0.5121], ["O", 0.4939, 0.0301, 0.8957], ["Mg", 0.6978, 0.6455, 0.5076], ["O", 0.8265, 0.6876, 0.797], ["Mg", 0.2665, 0.7871, 0.8481], ["Mg", 0.9145, 0.3355, 0.9162], ["O", 0.017, 0.7907, 0.6476], ["Mg", 0.6194, 0.4139, 0.9188], ["O", 0.7824, 0.3447, 0.8085], ["O", 0.8299, 0.7441, 0.4762], ["O", 0.8764, 0.3693, 0.4401], ["Mg", 0.084, 0.4095, 0.744], ["O", 0.8108, 0.7793, 0.882], ["Mg", 0.9978, 0.6763, 0.5966], ["Mg", 0.1422, 0.9589, 0.5689], ["Mg", 0.1548, 0.1772, 0.7338], ["Mg", 0.8201, 0.2153, 0.85], ["O", 0.4027, 0.2782, 0.6298], ["O", 0.3049, 0.778, 0.9076], ["Mg", 0.2453, 0.7549, 0.7498], ["O", 0.6047, 0.7455, 0.5458], ["Mg", 0.6444, 0.354, 0.5106], ["O", 0.7134, 0.5323, 0.9554], ["O", 0.4584, 0.1027, 0.8077], ["Mg", 0.6282, 0.4138, 0.8269], ["O", 0.9229, 0.0066, 0.4712], ["Mg", 0.1382, 0.8533, 0.9195], ["Mg", 0.7865, 0.991, 0.796], ["Mg", 0.3723, 0.2705, 0.7793], ["O", 0.0122, 0.5299, 0.4674], ["Mg", 0.4635, 0.7897, 0.7051], ["O", 0.1364, 0.9986, 0.717], ["Mg", 0.7964, 0.4264, 0.589], ["O", 0.074, 0.7367, 0.7422], ["Mg", 0.9217, 0.4463, 0.5143], ["Mg", 0.8064, 0.6136, 0.9087], ["Mg", 0.1155, 0.6681, 0.6827], ["O", 0.2834, 0.0635, 0.5491], ["O", 0.2111, 0.5073, 0.9489], ["O", 0.739, 0.0251, 0.95], ["Mg", 0.816, 0.2738, 0.754], ["O", 0.2743, 0.2763, 0.4814], ["O", 0.2258, 0.4617, 0.8564], ["Mg", 0.9833, 0.2253, 0.5871], ["O", 0.121, 0.1293, 0.4501], ["O", 0.3003, 0.6595, 0.7985], ["O", 0.7867, 0.6397, 0.7076], ["O", 0.1689, 0.5773, 0.6237], ["Mg", 0.6852, 0.7145, 0.8405], ["Mg", 0.4769, 0.7634, 0.7913], ["O", 0.3669, 0.1383, 0.7245], ["Mg", 0.4155, 0.9038, 0.93], ["Mg", 0.8425, 0.1446, 0.5126], ["O", 0.548, 0.2594, 0.9528], ["O", 0.851, 0.8904, 0.719], ["Mg", 0.647, 0.2902, 0.673], ["O", 0.0116, 0.4985, 0.7907], ["Mg", 0.573, 0.9552, 0.6463], ["O", 0.6443, 0.6312, 0.4455], ["O", 0.2671, 0.3851, 0.7396], ["O", 0.6457, 0.3623, 0.6156], ["O", 0.5028, 0.2737, 0.5383], ["Mg", 0.7875, 0.0248, 0.61], ["O", 0.5017, 0.4218, 0.695], ["Mg", 0.3942, 0.5302, 0.8372], ["O", 0.0231, 0.0821, 0.5467], ["O", 0.9585, 0.9442, 0.8046], ["Mg", 0.6375, 0.1392, 0.9182], ["O", 0.3132, 0.7868, 0.5752], ["O", 0.3853, 0.8878, 0.9932], ["O", 0.3186, 0.5443, 0.5396], ["O", 0.5988, 0.9147, 0.709], ["O", 0.474, 0.4215, 0.7951], ["Mg", 0.008, 0.9014, 0.7473], ["O", 0.9367, 0.363, 0.6315], ["O", 0.529, 0.0005, 0.487], ["O", 0.0245, 0.5171, 0.6981], ["O", 0.7472, 0.0517, 0.8555], ["Mg", 0.3629, 0.9495, 0.596], ["O", 0.2415, 0.9639, 0.8384], ["O", 0.2065, 0.1865, 0.796], ["O", 0.8807, 0.8714, 0.9836], ["O", 0.2243, 0.0025, 0.9525], ["O", 0.516, 0.4593, 0.477], ["Mg", 0.9281, 0.931, 0.5266], ["O", 0.371, 0.8645, 0.447], ["Mg", 0.6682, 0.698, 0.605], ["O", 0.1636, 0.2618, 0.6691], ["O", 0.4081, 0.8809, 0.6536], ["O", 0.5279, 0.7546, 0.9522], ["Mg", 0.3296, 0.6993, 0.6338], ["Mg", 0.5785, 0.9978, 0.8426], ["O", 0.1811, 0.7301, 0.4754], ["Mg", 0.1501, 0.2971, 0.8445], ["Mg", 0.1652, 0.1776, 0.523], ["Mg", 0.0674, 0.0424, 0.8404], ["Mg", 0.3087, 0.3883, 0.9108], ["Mg", 0.0058, 0.6882, 0.4944], ["Mg", 0.2456, 0.1975, 0.614], ["Mg", 0.9419, 0.7842, 0.8371], ["Mg", 0.4456, 0.6657, 0.559], ["Mg", 0.5473, 0.213, 0.5975], ["O", 0.7051, 0.5404, 0.8616], ["O", 0.0981, 0.7136, 0.8588], ["Mg", 0.8705, 0.496, 0.8315], ["Mg", 0.3485, 0.2982, 0.6898], ["O", 0.8709, 0.2954, 0.5455], ["O", 0.7489, 0.4936, 0.5296], ["O", 0.2094, 0.0154, 0.6276], ["Mg", 0.1436, 0.5794, 0.8194], ["Mg", 0.1154, 0.1265, 0.9207], ["Mg", 0.3956, 0.5215, 0.7395], ["Mg", 0.934, 0.6228, 0.7505], ["O", 0.7592, 0.382, 0.7079], ["Mg", 0.207, 0.7009, 0.536], ["O", 0.7195, 0.2241, 0.4732], ["Mg", 0.8417, 0.9482, 0.9029], ["Mg", 0.4415, 0.1095, 0.5265], ["O", 0.3649, 0.3727, 0.9832], ["O", 0.6662, 0.1162, 0.6521], ["O", 0.5421, 0.6612, 0.7433], ["O", 0.4952, 0.7052, 0.8485], ["Mg", 0.713, 0.7758, 0.7463], ["Mg", 0.0567, 0.967, 0.6587], ["Mg", 0.6453, 0.5227, 0.7202], ["O", 0.3746, 0.8819, 0.7538], ["O", 0.023, 0.2352, 0.9556], ["Mg", 0.8432, 0.775, 0.6678], ["O", 0.3043, 0.6755, 0.6975], ["O", 0.739, 0.2876, 0.8989], ["O", 0.0345, 0.5698, 0.546], ["Mg", 0.6191, 0.9271, 0.5393], ["O", 0.989, 0.2517, 0.735], ["O", 0.8262, 0.6056, 0.6174], ["O", 0.7223, 0.86, 0.629]]}, "structure_after_r2scan_melt": {"lattice_angstrom": [[10.88, 0.0, 0.0], [0.0, 10.88, 0.0], [0.0, 0.0, 31.574]], "sites_fractional": [["Si", 0.0414, 0.0102, 0.4296], ["Si", 0.2192, 0.2422, 0.432], ["Si", 0.9847, 0.4845, 0.4259], ["Si", 0.2809, 0.7681, 0.4382], ["Si", 0.5032, 0.9599, 0.4542], ["Si", 0.7936, 0.2566, 0.4292], ["Si", 0.5516, 0.4984, 0.4344], ["Si", 0.7463, 0.711, 0.433], ["Si", 0.1255, 0.3758, 0.3844], ["Si", 0.368, 0.1355, 0.3899], ["Si", 0.153, 0.8727, 0.3871], ["Si", 0.3915, 0.6157, 0.3979], ["Si", 0.6454, 0.3657, 0.3876], ["Si", 0.8909, 0.1132, 0.387], ["Si", 0.6366, 0.8705, 0.3977], ["Si", 0.8795, 0.6236, 0.3838], ["Si", 0.0008, 0.2486, 0.3435], ["Si", 0.2534, 0.01, 0.3426], ["Si", 0.0077, 0.7573, 0.3459], ["Si", 0.257, 0.5059, 0.3469], ["Si", 0.5029, 0.253, 0.3459], ["Si", 0.747, 0.9931, 0.3471], ["Si", 0.5065, 0.7535, 0.3493], ["Si", 0.7506, 0.4995, 0.3427], ["Si", 0.125, 0.125, 0.3015], ["Si", 0.375, 0.375, 0.3015], ["Si", 0.125, 0.625, 0.3015], ["Si", 0.375, 0.875, 0.3015], ["Si", 0.625, 0.125, 0.3015], ["Si", 0.875, 0.375, 0.3015], ["Si", 0.625, 0.625, 0.3015], ["Si", 0.875, 0.875, 0.3015], ["Si", 0.0, 0.0, 0.2584], ["Si", 0.25, 0.25, 0.2584], ["Si", 0.0, 0.5, 0.2584], ["Si", 0.25, 0.75, 0.2584], ["Si", 0.5, 0.0, 0.2584], ["Si", 0.75, 0.25, 0.2584], ["Si", 0.5, 0.5, 0.2584], ["Si", 0.75, 0.75, 0.2584], ["Si", 0.125, 0.375, 0.2154], ["Si", 0.375, 0.125, 0.2154], ["Si", 0.125, 0.875, 0.2154], ["Si", 0.375, 0.625, 0.2154], ["Si", 0.625, 0.375, 0.2154], ["Si", 0.875, 0.125, 0.2154], ["Si", 0.625, 0.875, 0.2154], ["Si", 0.875, 0.625, 0.2154], ["Si", 0.0, 0.25, 0.1723], ["Si", 0.25, 0.0, 0.1723], ["Si", 0.0, 0.75, 0.1723], ["Si", 0.25, 0.5, 0.1723], ["Si", 0.5, 0.25, 0.1723], ["Si", 0.75, 0.0, 0.1723], ["Si", 0.5, 0.75, 0.1723], ["Si", 0.75, 0.5, 0.1723], ["Si", 0.125, 0.125, 0.1292], ["Si", 0.375, 0.375, 0.1292], ["Si", 0.125, 0.625, 0.1292], ["Si", 0.375, 0.875, 0.1292], ["Si", 0.625, 0.125, 0.1292], ["Si", 0.875, 0.375, 0.1292], ["Si", 0.625, 0.625, 0.1292], ["Si", 0.875, 0.875, 0.1292], ["Si", 1.0, 0.0015, 0.089], ["Si", 0.252, 0.2454, 0.0837], ["Si", 0.0031, 0.4946, 0.0851], ["Si", 0.2479, 0.752, 0.0874], ["Si", 0.5039, 0.0017, 0.0839], ["Si", 0.7426, 0.251, 0.0864], ["Si", 0.4985, 0.5023, 0.0878], ["Si", 0.7491, 0.7448, 0.0841], ["Si", 0.1205, 0.3653, 0.0391], ["Si", 0.3837, 0.1197, 0.0372], ["Si", 0.1259, 0.8858, 0.0455], ["Si", 0.3694, 0.6206, 0.0459], ["Si", 0.6171, 0.3772, 0.042], ["Si", 0.8641, 0.1114, 0.0476], ["Si", 0.6196, 0.8721, 0.0388], ["Si", 0.8782, 0.6232, 0.0419], ["Si", 0.9633, 0.2432, 0.0044], ["Si", 0.2608, 0.9863, 0.9953], ["Si", 0.9932, 0.7721, 0.0046], ["Si", 0.2706, 0.4797, 0.0017], ["Si", 0.4808, 0.2745, 0.997], ["Si", 0.7814, 0.968, 0.0008], ["Si", 0.4667, 0.7633, 0.0012], ["Si", 0.7654, 0.4753, 0.0025], ["Mg", 0.4043, 0.8529, 0.8678], ["Mg", 0.0545, 0.561, 0.9386], ["Mg", 0.1215, 0.4489, 0.7897], ["Mg", 0.3923, 0.0734, 0.7998], ["Mg", 0.1169, 0.1773, 0.8226], ["O", 0.4871, 0.261, 0.6432], ["O", 0.5553, 0.7504, 0.7358], ["O", 0.7794, 0.9989, 0.8674], ["O", 0.5667, 0.9895, 0.7907], ["Mg", 0.8356, 0.5679, 0.7679], ["O", 0.418, 0.069, 0.5882], ["O", 0.2828, 0.2658, 0.8955], ["O", 0.2339, 0.3256, 0.4749], ["Mg", 0.0237, 0.0394, 0.5239], ["Mg", 0.3108, 0.0413, 0.699], ["O", 0.0756, 0.7215, 0.9655], ["O", 0.9953, 0.6035, 0.8815], ["O", 0.149, 0.2039, 0.6111], ["Mg", 0.8254, 0.315, 0.8198], ["Mg", 0.5601, 0.0762, 0.6459], ["O", 0.8621, 0.3574, 0.9938], ["O", 0.4731, 0.0905, 0.4814], ["Mg", 0.1563, 0.5357, 0.6445], ["O", 0.2381, 0.5423, 0.9546], ["O", 0.0414, 0.0893, 0.8794], ["Mg", 0.9459, 0.3793, 0.5067], ["O", 0.0405, 0.0495, 0.7889], ["Mg", 0.812, 0.1733, 0.539], ["O", 0.2443, 0.7829, 0.8906], ["Mg", 0.0033, 0.7516, 0.4825], ["O", 0.0099, 0.5961, 0.7813], ["Mg", 0.0578, 0.4411, 0.8666], ["Mg", 0.6758, 0.8874, 0.9005], ["O", 0.0139, 0.4212, 0.652], ["Mg", 0.3907, 0.1177, 0.8904], ["O", 0.8275, 0.9157, 0.7451], ["O", 0.8225, 0.7529, 0.4757], ["O", 0.8921, 0.3714, 0.4455], ["Mg", 0.9327, 0.7882, 0.7779], ["O", 0.5002, 0.4644, 0.8906], ["Mg", 0.4004, 0.8053, 0.7694], ["Mg", 0.3569, 0.0849, 0.5288], ["Mg", 0.4869, 0.2558, 0.5816], ["Mg", 0.2565, 0.7276, 0.9486], ["O", 0.8098, 0.4403, 0.5455], ["O", 0.7751, 0.7168, 0.8006], ["Mg", 0.1586, 0.9098, 0.7787], ["O", 0.6814, 0.1401, 0.6886], ["Mg", 0.4343, 0.6063, 0.5767], ["O", 0.7338, 0.5012, 0.9523], ["O", 0.9688, 0.1826, 0.6987], ["Mg", 0.6318, 0.6412, 0.8307], ["O", 0.9965, 0.9361, 0.4725], ["Mg", 0.354, 0.5979, 0.8233], ["Mg", 0.6581, 0.0931, 0.8333], ["Mg", 0.3329, 0.298, 0.7467], ["O", 0.8457, 0.6549, 0.6088], ["Mg", 0.0419, 0.0704, 0.6563], ["O", 0.1917, 0.9743, 0.6572], ["Mg", 0.8642, 0.5329, 0.6591], ["O", 0.0106, 0.3337, 0.8202], ["Mg", 0.7168, 0.3522, 0.5945], ["Mg", 0.3625, 0.5383, 0.7206], ["Mg", 0.6348, 0.6237, 0.7018], ["O", 0.0482, 0.7161, 0.547], ["O", 0.3704, 0.3762, 0.9826], ["O", 0.7727, 0.2716, 0.8851], ["Mg", 0.361, 0.3359, 0.8381], ["O", 0.3865, 0.8531, 0.464], ["O", 0.2225, 0.4959, 0.8463], ["Mg", 0.8985, 0.8235, 0.6955], ["O", 0.1304, 0.1258, 0.4494], ["O", 0.1942, 0.4518, 0.7327], ["O", 0.8526, 0.197, 0.6072], ["O", 0.995, 0.22, 0.5296], ["Mg", 0.6733, 0.8489, 0.7689], ["Mg", 0.2406, 0.0471, 0.6035], ["O", 0.4762, 0.7301, 0.8279], ["Mg", 0.3374, 0.4236, 0.9179], ["Mg", 0.169, 0.2807, 0.5378], ["O", 0.5294, 0.2212, 0.9508], ["O", 0.7707, 0.165, 0.7881], ["Mg", 0.5676, 0.4048, 0.7711], ["O", 0.8166, 0.6407, 0.7081], ["Mg", 0.902, 0.0885, 0.7498], ["O", 0.6478, 0.6047, 0.4523], ["O", 0.0695, 0.4397, 0.5538], ["O", 0.3738, 0.7923, 0.5664], ["O", 0.5488, 0.4443, 0.5814], ["Mg", 0.9315, 0.5692, 0.5629], ["O", 0.7326, 0.395, 0.6553], ["Mg", 0.8564, 0.3703, 0.929], ["O", 0.3486, 0.266, 0.5437], ["O", 0.0391, 0.3867, 0.9234], ["Mg", 0.5524, 0.0438, 0.9583], ["O", 0.4072, 0.4663, 0.7854], ["O", 0.3454, 0.8567, 0.9864], ["O", 0.3315, 0.5619, 0.5282], ["O", 0.1929, 0.9971, 0.5438], ["O", 0.0015, 0.8254, 0.8345], ["Mg", 0.8218, 0.2352, 0.667], ["O", 0.5463, 0.6604, 0.6449], ["O", 0.5376, 0.4164, 0.4799], ["O", 0.9302, 0.9234, 0.6425], ["O", 0.883, 0.8639, 0.9868], ["Mg", 0.8072, 0.0032, 0.6059], ["O", 0.2561, 0.219, 0.697], ["O", 0.318, 0.9652, 0.7553], ["O", 0.7317, 0.0132, 0.953], ["O", 0.2214, 0.0372, 0.9479], ["O", 0.5948, 0.9001, 0.4925], ["Mg", 0.6759, 0.7299, 0.602], ["O", 0.4339, 0.0127, 0.4092], ["Mg", 0.4883, 0.7731, 0.5158], ["O", 0.534, 0.4744, 0.7082], ["O", 0.1892, 0.7356, 0.4784], ["O", 0.4889, 0.6953, 0.9556], ["Mg", 0.5905, 0.3012, 0.6915], ["Mg", 0.1287, 0.6982, 0.8481], ["O", 0.0213, 0.5453, 0.4727], ["Mg", 0.5906, 0.307, 0.8925], ["Mg", 0.7647, 0.8985, 0.5052], ["Mg", 0.9407, 0.9921, 0.838], ["Mg", 0.8675, 0.7093, 0.8602], ["Mg", 0.0041, 0.3088, 0.5984], ["Mg", 0.9873, 0.7739, 0.6078], ["Mg", 0.6034, 0.5958, 0.9222], ["Mg", 0.2174, 0.8181, 0.5371], ["Mg", 0.3006, 0.2889, 0.6419], ["O", 0.7206, 0.4612, 0.7982], ["O", 0.6493, 0.9198, 0.6118], ["Mg", 0.1198, 0.208, 0.9228], ["Mg", 0.5068, 0.4726, 0.6428], ["O", 0.6443, 0.2248, 0.5539], ["O", 0.8553, 0.9947, 0.5454], ["O", 0.088, 0.6942, 0.648], ["Mg", 0.0986, 0.3134, 0.6982], ["Mg", 0.8556, 0.1061, 0.9111], ["Mg", 0.4715, 0.9031, 0.6015], ["Mg", 0.147, 0.6614, 0.7475], ["O", 0.5118, 0.2043, 0.8496], ["Mg", 0.3719, 0.405, 0.5056], ["O", 0.753, 0.2041, 0.4754], ["Mg", 0.1713, 0.9544, 0.89], ["Mg", 0.1578, 0.5699, 0.5169], ["O", 0.5099, 0.9672, 0.9047], ["O", 0.3206, 0.4741, 0.6412], ["O", 0.4439, 0.95, 0.6655], ["O", 0.3022, 0.002, 0.8502], ["Mg", 0.1718, 0.8129, 0.682], ["Mg", 0.4562, 0.7822, 0.6841], ["Mg", 0.6438, 0.5095, 0.5311], ["O", 0.0617, 0.8167, 0.7313], ["O", 0.9658, 0.1786, 0.9574], ["Mg", 0.633, 0.1125, 0.7482], ["O", 0.2377, 0.7319, 0.796], ["O", 0.2719, 0.2275, 0.7987], ["O", 0.6009, 0.6767, 0.5493], ["Mg", 0.5856, 0.2281, 0.4942], ["O", 0.6984, 0.7091, 0.8862], ["O", 0.5098, 0.2469, 0.7461], ["O", 0.3054, 0.7068, 0.7107]]}, "structure_after_r2scan": {"lattice_angstrom": [[10.88, 0.0, 0.0], [0.0, 10.88, 0.0], [0.0, 0.0, 31.574]], "sites_fractional": [["Si", 0.0327, 0.0164, 0.4281], ["Si", 0.2088, 0.246, 0.4338], ["Si", 0.9824, 0.4855, 0.4267], ["Si", 0.2839, 0.7767, 0.4378], ["Si", 0.5104, 0.9688, 0.4504], ["Si", 0.7891, 0.2614, 0.4302], ["Si", 0.5483, 0.5037, 0.4322], ["Si", 0.7436, 0.7163, 0.4314], ["Si", 0.1216, 0.3773, 0.3848], ["Si", 0.361, 0.14, 0.3893], ["Si", 0.148, 0.8777, 0.3882], ["Si", 0.3844, 0.619, 0.3961], ["Si", 0.6424, 0.3672, 0.3866], ["Si", 0.885, 0.1182, 0.3865], ["Si", 0.6325, 0.8695, 0.3942], ["Si", 0.8773, 0.6225, 0.3846], ["Si", 0.9993, 0.2498, 0.3427], ["Si", 0.2527, 0.0093, 0.3426], ["Si", 0.0081, 0.7551, 0.3457], ["Si", 0.2562, 0.5046, 0.3466], ["Si", 0.4996, 0.2518, 0.3457], ["Si", 0.7479, 0.9948, 0.3464], ["Si", 0.5032, 0.7504, 0.3483], ["Si", 0.7524, 0.4996, 0.3421], ["Si", 0.125, 0.125, 0.3015], ["Si", 0.375, 0.375, 0.3015], ["Si", 0.125, 0.625, 0.3015], ["Si", 0.375, 0.875, 0.3015], ["Si", 0.625, 0.125, 0.3015], ["Si", 0.875, 0.375, 0.3015], ["Si", 0.625, 0.625, 0.3015], ["Si", 0.875, 0.875, 0.3015], ["Si", 0.0, 0.0, 0.2584], ["Si", 0.25, 0.25, 0.2584], ["Si", 0.0, 0.5, 0.2584], ["Si", 0.25, 0.75, 0.2584], ["Si", 0.5, 0.0, 0.2584], ["Si", 0.75, 0.25, 0.2584], ["Si", 0.5, 0.5, 0.2584], ["Si", 0.75, 0.75, 0.2584], ["Si", 0.125, 0.375, 0.2154], ["Si", 0.375, 0.125, 0.2154], ["Si", 0.125, 0.875, 0.2154], ["Si", 0.375, 0.625, 0.2154], ["Si", 0.625, 0.375, 0.2154], ["Si", 0.875, 0.125, 0.2154], ["Si", 0.625, 0.875, 0.2154], ["Si", 0.875, 0.625, 0.2154], ["Si", 0.0, 0.25, 0.1723], ["Si", 0.25, 0.0, 0.1723], ["Si", 0.0, 0.75, 0.1723], ["Si", 0.25, 0.5, 0.1723], ["Si", 0.5, 0.25, 0.1723], ["Si", 0.75, 0.0, 0.1723], ["Si", 0.5, 0.75, 0.1723], ["Si", 0.75, 0.5, 0.1723], ["Si", 0.125, 0.125, 0.1292], ["Si", 0.375, 0.375, 0.1292], ["Si", 0.125, 0.625, 0.1292], ["Si", 0.375, 0.875, 0.1292], ["Si", 0.625, 0.125, 0.1292], ["Si", 0.875, 0.375, 0.1292], ["Si", 0.625, 0.625, 0.1292], ["Si", 0.875, 0.875, 0.1292], ["Si", 0.9994, 0.0038, 0.0876], ["Si", 0.2502, 0.2461, 0.0837], ["Si", 0.0036, 0.4982, 0.0844], ["Si", 0.2446, 0.7547, 0.0867], ["Si", 0.5034, 0.9995, 0.0833], ["Si", 0.7454, 0.2492, 0.0864], ["Si", 0.5017, 0.5007, 0.0866], ["Si", 0.7472, 0.7477, 0.0836], ["Si", 0.1233, 0.3675, 0.0391], ["Si", 0.3838, 0.1248, 0.0385], ["Si", 0.1267, 0.8899, 0.0437], ["Si", 0.3734, 0.628, 0.0466], ["Si", 0.624, 0.3755, 0.0426], ["Si", 0.8682, 0.1207, 0.0456], ["Si", 0.6247, 0.8787, 0.0364], ["Si", 0.8796, 0.6259, 0.0414], ["Si", 0.9671, 0.2547, 0.0005], ["Si", 0.2654, 0.9909, 0.9957], ["Si", 0.9966, 0.7724, 0.0022], ["Si", 0.2761, 0.4837, 0.0028], ["Si", 0.4853, 0.2735, 0.998], ["Si", 0.7896, 0.9704, 0.9987], ["Si", 0.4674, 0.7677, 0.0002], ["Si", 0.7694, 0.4781, 0.0013], ["Mg", 0.4107, 0.8542, 0.8691], ["Mg", 0.0666, 0.5558, 0.9389], ["Mg", 0.0991, 0.4678, 0.7878], ["Mg", 0.3899, 0.0723, 0.7977], ["Mg", 0.1143, 0.1785, 0.8213], ["O", 0.4799, 0.2758, 0.6401], ["O", 0.5468, 0.7683, 0.7324], ["O", 0.7873, 0.0137, 0.8669], ["O", 0.5681, 0.0041, 0.7887], ["Mg", 0.8182, 0.5817, 0.7645], ["O", 0.4142, 0.0792, 0.5854], ["O", 0.2939, 0.2721, 0.8942], ["O", 0.2153, 0.3346, 0.4761], ["Mg", 0.0254, 0.0558, 0.5218], ["Mg", 0.2989, 0.0538, 0.6961], ["O", 0.0802, 0.7183, 0.9636], ["O", 0.9461, 0.5682, 0.8894], ["O", 0.1803, 0.2403, 0.6014], ["Mg", 0.8188, 0.3255, 0.8197], ["Mg", 0.5565, 0.0817, 0.6454], ["O", 0.8718, 0.3696, 0.9861], ["O", 0.4734, 0.0927, 0.4797], ["Mg", 0.1402, 0.5269, 0.6211], ["O", 0.247, 0.5425, 0.9544], ["O", 0.0562, 0.0944, 0.8781], ["Mg", 0.947, 0.3927, 0.5079], ["O", 0.0357, 0.0386, 0.7905], ["Mg", 0.8091, 0.1799, 0.5369], ["O", 0.2443, 0.7898, 0.8907], ["Mg", 0.0014, 0.7594, 0.4801], ["O", 0.992, 0.608, 0.7741], ["Mg", 0.0575, 0.4366, 0.8663], ["Mg", 0.6862, 0.9004, 0.9008], ["O", 0.0087, 0.4179, 0.6498], ["Mg", 0.4094, 0.1192, 0.8916], ["O", 0.8217, 0.9199, 0.7444], ["O", 0.8227, 0.7567, 0.4734], ["O", 0.89, 0.3715, 0.4461], ["Mg", 0.9283, 0.7945, 0.7793], ["O", 0.5061, 0.4709, 0.8929], ["Mg", 0.3939, 0.8063, 0.7675], ["Mg", 0.3562, 0.0878, 0.5258], ["Mg", 0.4822, 0.2568, 0.5793], ["Mg", 0.2678, 0.7272, 0.9471], ["O", 0.8017, 0.4569, 0.5402], ["O", 0.7643, 0.7247, 0.8004], ["Mg", 0.1563, 0.9161, 0.7704], ["O", 0.6746, 0.1525, 0.6866], ["Mg", 0.4344, 0.624, 0.5709], ["O", 0.7259, 0.5119, 0.9531], ["O", 0.9629, 0.1861, 0.7035], ["Mg", 0.6246, 0.6466, 0.8305], ["O", 0.9773, 0.9494, 0.4712], ["Mg", 0.3403, 0.6002, 0.8192], ["Mg", 0.6616, 0.1009, 0.8322], ["Mg", 0.3274, 0.3136, 0.7499], ["O", 0.8368, 0.6584, 0.6073], ["Mg", 0.0038, 0.0624, 0.6579], ["O", 0.1701, 0.9932, 0.6541], ["Mg", 0.8592, 0.5346, 0.6558], ["O", 0.0073, 0.3363, 0.8174], ["Mg", 0.7008, 0.3827, 0.5885], ["Mg", 0.3295, 0.543, 0.6995], ["Mg", 0.6199, 0.6358, 0.6983], ["O", 0.0377, 0.73, 0.5432], ["O", 0.3814, 0.3824, 0.984], ["O", 0.7843, 0.293, 0.8849], ["Mg", 0.3787, 0.3208, 0.8385], ["O", 0.3981, 0.8539, 0.463], ["O", 0.1846, 0.5352, 0.8413], ["Mg", 0.8809, 0.8204, 0.6958], ["O", 0.1199, 0.1275, 0.4496], ["O", 0.1904, 0.4649, 0.7337], ["O", 0.8897, 0.1658, 0.6165], ["O", 0.9915, 0.2347, 0.5333], ["Mg", 0.6655, 0.8583, 0.7686], ["Mg", 0.2354, 0.0665, 0.6015], ["O", 0.4666, 0.7315, 0.8244], ["Mg", 0.3544, 0.4211, 0.9216], ["Mg", 0.1826, 0.2981, 0.5407], ["O", 0.5306, 0.2246, 0.9503], ["O", 0.7689, 0.1792, 0.7867], ["Mg", 0.5565, 0.4189, 0.7682], ["O", 0.8006, 0.6429, 0.7037], ["Mg", 0.8992, 0.0889, 0.7534], ["O", 0.643, 0.612, 0.4518], ["O", 0.066, 0.4637, 0.5591], ["O", 0.3783, 0.8059, 0.5607], ["O", 0.5406, 0.4621, 0.5773], ["Mg", 0.9164, 0.5859, 0.5584], ["O", 0.7304, 0.3986, 0.6509], ["Mg", 0.8642, 0.4193, 0.9207], ["O", 0.3685, 0.2687, 0.5331], ["O", 0.0543, 0.3811, 0.9234], ["Mg", 0.5631, 0.0459, 0.9613], ["O", 0.4036, 0.4512, 0.7948], ["O", 0.3465, 0.8605, 0.9857], ["O", 0.3162, 0.5601, 0.5302], ["O", 0.1896, 0.0083, 0.5424], ["O", 0.9871, 0.8144, 0.8395], ["Mg", 0.8218, 0.2431, 0.6676], ["O", 0.5349, 0.6752, 0.6413], ["O", 0.5322, 0.4244, 0.4779], ["O", 0.9142, 0.9084, 0.642], ["O", 0.8916, 0.8674, 0.9827], ["Mg", 0.8036, 0.002, 0.6035], ["O", 0.2521, 0.234, 0.6976], ["O", 0.3156, 0.9708, 0.7513], ["O", 0.7423, 0.0231, 0.9521], ["O", 0.2319, 0.045, 0.9484], ["O", 0.6114, 0.9159, 0.4874], ["Mg", 0.6697, 0.7394, 0.6019], ["O", 0.4342, 0.021, 0.4078], ["Mg", 0.5041, 0.7989, 0.514], ["O", 0.5151, 0.4858, 0.7042], ["O", 0.1892, 0.7475, 0.4779], ["O", 0.4781, 0.6996, 0.9544], ["Mg", 0.58, 0.3114, 0.6889], ["Mg", 0.1349, 0.713, 0.8462], ["O", 0.0177, 0.5467, 0.4737], ["Mg", 0.6041, 0.3169, 0.8963], ["Mg", 0.7871, 0.9233, 0.4947], ["Mg", 0.9495, 0.9882, 0.8427], ["Mg", 0.8578, 0.7018, 0.8616], ["Mg", 0.0073, 0.2976, 0.5988], ["Mg", 0.9777, 0.7781, 0.6046], ["Mg", 0.598, 0.6037, 0.9233], ["Mg", 0.2129, 0.8273, 0.5372], ["Mg", 0.3013, 0.3021, 0.6434], ["O", 0.7095, 0.4701, 0.7961], ["O", 0.6417, 0.9266, 0.6105], ["Mg", 0.1331, 0.2119, 0.9229], ["Mg", 0.4971, 0.4828, 0.6375], ["O", 0.649, 0.2336, 0.5566], ["O", 0.8558, 0.0063, 0.5435], ["O", 0.1031, 0.6948, 0.6349], ["Mg", 0.09, 0.3231, 0.699], ["Mg", 0.8624, 0.1307, 0.9111], ["Mg", 0.4628, 0.9145, 0.6], ["Mg", 0.1415, 0.6672, 0.7424], ["O", 0.5252, 0.2099, 0.8532], ["Mg", 0.3655, 0.4175, 0.5004], ["O", 0.7426, 0.2059, 0.4756], ["Mg", 0.187, 0.9662, 0.8916], ["Mg", 0.1489, 0.5838, 0.5168], ["O", 0.5182, 0.9668, 0.9073], ["O", 0.3092, 0.4834, 0.6406], ["O", 0.4278, 0.9631, 0.662], ["O", 0.3218, 0.0061, 0.8519], ["Mg", 0.1622, 0.8177, 0.6734], ["Mg", 0.447, 0.7977, 0.6818], ["Mg", 0.6391, 0.5296, 0.5224], ["O", 0.0519, 0.8208, 0.7262], ["O", 0.9835, 0.1717, 0.9583], ["Mg", 0.6317, 0.1289, 0.7475], ["O", 0.229, 0.7454, 0.7918], ["O", 0.2767, 0.2211, 0.7993], ["O", 0.5986, 0.6873, 0.5467], ["Mg", 0.5728, 0.2338, 0.4972], ["O", 0.6899, 0.7203, 0.8858], ["O", 0.5084, 0.259, 0.7445], ["O", 0.2944, 0.7193, 0.7048]]}, "definitions": "The barrier for holes is the channel's valence edge less the insulator's, and that for electrons is the insulator's conduction edge less the channel's. By our own rule, the glass's valence edge passes over one filled level for every 20 anions, which in oxides usually puts it 0.2 to 0.7 eV under the highest, and with nitrogen can put it further. Its conduction edge passes over up to as many empty levels that are spread over fewer than ten atoms.", "notes_on_the_results": {"why_null": "Most of this design's stacks have no gap, so charge can cross their interfaces and pin the line-up. The mean barriers are left null, as are those of each stack with no gap."}, "run_times": ["r²SCAN and HSE06 on the channel's crystal in our DFT code (8 atoms): 26 s on 16 vCPUs (Intel Xeon).", "melt, quench and vibrations of the glass with PET-MAD, 6 runs (132 atoms): 2,167 to 2,276 s each on 4 vCPUs (AMD EPYC).", "r²SCAN relaxation of the glass in our DFT code, 6 runs (132 atoms): 111 to 925 s each on 16 vCPUs (AMD EPYC, Intel Xeon).", "levels of the glass in our DFT code, once with HSE06 and twice with dielectric-dependent PBE0, 6 runs (132 atoms): 323 to 548 s each on 16 vCPUs (AMD EPYC).", "melt and quench of the insulator on the channel with PET-MAD, 4 runs (250 atoms): 1,084 to 1,535 s each on 16 vCPUs (AMD EPYC).", "r²SCAN dynamics of the stack in our DFT code, 156 runs (250 atoms): 486 to 2,977 s each on 16 vCPUs (AMD EPYC, Intel Xeon).", "r²SCAN relaxation of the stack in our DFT code, 8 runs (250 atoms): 87 to 351 s each on 16 vCPUs (AMD EPYC, Intel Xeon)."]}